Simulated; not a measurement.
{"formula": "Zn2SiTe4", "space_group": "I-42m", "property": "Seebeck coefficient against doping and temperature", "of": {"carriers": "electrons"}, "method": {"name": "Boltzmann equation at a constant relaxation time, on r²SCAN's bands with spin–orbit coupling and without rVV10", "program": "The DFT code and BoltzTraP2 26.3.1", "known_error": "In our only tests with gaps over 1 eV in r²SCAN, on three oxides and TiCoSb, whose gaps reach 2.2 eV, it fell short of all 14 measured coefficients, typically by a third."}, "notes": ["BoltzTraP2 interpolated the bands from 208 k-points that symmetry leaves distinct, and misses further points near the edges by about 1 meV.", "Each mass is that of one parabolic band with as many electrons and the same conductivity or Seebeck coefficient.", "The values without an axis are for grains of all orientations side by side.", "While one sign of carrier conducts, the coefficient depends on how the relaxation time changes with energy, and not on its length. The second set of values has scattering in proportion to the density of states, which in doped crystals missed measurements by more, nearly always falling short, and sometimes had the wrong sign.", "Doping only moves the Fermi level in the static crystal's bands, which is crude at 10²¹ per cm³. Phonon drag and polarons are left out, and whether the crystal can be so doped or so heated isn't calculated.", "The remaining notes are on the crystal's structure and ground state.", "The gap in r²SCAN+rVV10 is typically 20 to 30% too narrow, by our tests.", "With spin–orbit coupling a gap in r²SCAN+rVV10 is usually too narrow, so it needn't be nearer the real one than the gap without."], "values": {"net_doping_per_cm3": [1e+18, 1e+19, 1e+20, 1e+21], "seebeck_coefficient_microvolt_per_K": {"300 K": [-426, -234, -83, -40], "600 K": [-528, -333, -162, -80], "900 K": [-606, -411, -230, -112]}, "seebeck_coefficient_with_scattering_by_density_of_states_microvolt_per_K": {"300 K": [-372, -184, -46, 10], "600 K": [-461, -266, -90, 7], "900 K": [-516, -320, -134, -11]}, "seebeck_coefficient_by_axis_microvolt_per_K": {"a": {"300 K": [-426, -234, -84, -46], "600 K": [-530, -335, -165, -90], "900 K": [-613, -418, -239, -124]}, "c": {"300 K": [-426, -234, -83, -25], "600 K": [-524, -329, -154, -50], "900 K": [-589, -394, -210, -75]}}, "conductivity_over_relaxation_time_1e18_per_ohm_m_s": {"300 K": [0.045, 0.45, 4.1, 30], "600 K": [0.041, 0.41, 3.8, 28], "900 K": [0.037, 0.36, 3.4, 26]}, "conductivity_over_relaxation_time_by_axis_1e18_per_ohm_m_s": {"a": {"300 K": [0.046, 0.45, 4.2, 33], "600 K": [0.042, 0.42, 4.0, 31], "900 K": [0.038, 0.38, 3.6, 29]}, "c": {"300 K": [0.043, 0.43, 3.9, 24], "600 K": [0.039, 0.39, 3.6, 21], "900 K": [0.033, 0.33, 3.1, 18]}}, "undoped_seebeck_coefficient_microvolt_per_K": {"900 K": -6}, "undoped_seebeck_coefficient_with_scattering_by_density_of_states_microvolt_per_K": {"900 K": -418}, "undoped_seebeck_coefficient_by_axis_microvolt_per_K": {"a": {"900 K": -39}, "c": {"900 K": 63}}, "undoped_conductivity_over_relaxation_time_1e18_per_ohm_m_s": {"900 K": 0.0019}, "undoped_conductivity_over_relaxation_time_by_axis_1e18_per_ohm_m_s": {"a": {"900 K": 0.0019}, "c": {"900 K": 0.0018}}, "undoped_carriers_of_each_sign_per_cm3": {"900 K": 2.7e+16}, "fermi_level_above_the_conduction_band_bottom_eV": {"300 K": [-0.06, 0.0, 0.12, 0.38], "600 K": [-0.19, -0.06, 0.09, 0.36], "900 K": [-0.34, -0.16, 0.04, 0.33]}, "conductivity_mass_in_electron_masses": {"300 K": [0.63, 0.63, 0.69, 0.94], "600 K": [0.68, 0.69, 0.73, 1.0], "900 K": [0.77, 0.77, 0.82, 1.1]}, "seebeck_mass_in_electron_masses": {"300 K": [0.59, 0.59, 0.63, 1.3], "600 K": [0.66, 0.66, 0.74, 1.4], "900 K": [0.8, 0.81, 0.89, 1.4]}, "highest_power_factor_over_relaxation_time_1e10_W_per_m_K2_s": {"300 K": 4.9, "600 K": 18, "900 K": 32}, "doping_at_that_power_factor_per_cm3": {"300 K": 7e+20, "600 K": 1e+21, "900 K": 1e+21}, "seebeck_coefficient_at_that_power_factor_microvolt_per_K": {"300 K": -46, "600 K": -80, "900 K": -112}, "with_a_coefficient_of_at_least_100_microvolt_per_K": {"highest_power_factor_over_relaxation_time_1e10_W_per_m_K2_s": {"300 K": 3.1, "600 K": 15}, "doping_at_that_power_factor_per_cm3": {"300 K": 4e+19, "600 K": 5e+20}, "seebeck_coefficient_at_that_power_factor_microvolt_per_K": {"300 K": -133, "600 K": -101}}, "gap_of_these_bands_eV": 1.32}, "structure": {"cell": {"a": 6.09, "c": 11.241}, "sites": [["Zn", "4d", 0, 0.5, 0.25], ["Si", "2a", 0, 0, 0], ["Te", "8i", 0.2474, 0.2474, 0.3856]], "relaxed_in": "r²SCAN+rVV10", "starting_structure": "a calculated one, made by putting other elements into a structure from the Materials Project or the Crystallography Open Database and relaxing it with the learned potential PET-OMat"}, "ground_state": {"method": "r²SCAN+rVV10", "program": "dft", "energy_above_hull_meV_per_atom": 13, "magnetic_order": "none"}, "notes_on_the_results": {"notes": ["The bands have a gap of 1.32 eV, against a gap of 1.57 eV without spin–orbit coupling.", "Within 0.3 eV of their bottom, the conduction bands have minima at the zone-boundary point k = (0, 0, 1) (one valley) and at the zone-boundary point k = (0.5, 0.5, 0) (2 valleys, 0.24 eV higher). Here k is in the reciprocal axes of the conventional cell. Valleys with a barrier of under 15 meV between them count as one.", "The undoped values hang on the gap, and the coefficient above all on the assumption that electrons and holes have the same relaxation time. At 900 K they hold only for a perfect crystal, since a real one's defects can outnumber so few carriers. At 300 and 600 K the gap is too wide for the sums to give them.", "The highest power factor is sought among the dopings of 10¹⁷ to 10²¹ per cm³ that give the coefficient the carriers' own sign, and leave the Fermi level within 0.5 eV of the gap. At 600 and 900 K it is still rising at one of those limits. At 300 and 600 K its coefficient is under 100 μV/K in size, so the carriers' own conduction of heat would leave a poor thermoelectric."]}, "run_times": {"this_property": ["r²SCAN single point, 2 runs (7 atoms): 8 s (75 k-points) and 15 s (200 k-points) on 4 vCPUs (AMD EPYC).", "r²SCAN single point with band energies, 3 runs (7 atoms, 75 k-points): from 13 s (bands at 38 k-points) to 18 s (bands at 49 k-points) on 4 vCPUs (AMD EPYC), summing to 44 s.", "r²SCAN+SOC single point with band energies, 3 runs (7 atoms, 75 k-points): from 10 s (bands at 27 k-points) to 29 s (bands at 119 k-points) on 16 vCPUs (AMD EPYC), summing to 63 s.", "r²SCAN+SOC single point with band energies (7 atoms, 75 k-points, bands at 8 k-points): 23 s on 4 vCPUs (AMD EPYC).", "BoltzTraP2, band interpolation and Boltzmann transport (7 atoms, 16 bands, 208 irreducible k-points): 10 s on 4 vCPUs (Intel Xeon).", "BoltzTraP2, band interpolation and search for valleys (7 atoms, 16 bands, 208 irreducible k-points): 8 s on 4 vCPUs (Intel Xeon).", "Together these used 24 vCPU-minutes."]}}